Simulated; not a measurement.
{"formula": "SiC", "space_group": "F-43m", "property": "point defect", "of": {"defect": "interstitial Mg"}, "method": {"name": "r²SCAN supercell at one k-point, searched from several starting structures in PBEsol, corrected for its size, and set against HSE06's band edges, with the energies of the states that are stable or nearly so from a larger supercell of 144 atoms", "program": "VASP 6.6.1, with our DFT code for the band edges and the permittivity, and pydefect 0.10.1 for the correction", "known_error": "This sort of defect wasn't checked systematically, but donors' levels deeper than 0.1 eV were 0.4 eV from measured ones on average, and anion vacancies' 0.6 eV; formation energies were 0.5 eV off for Schottky and Frenkel pairs, nearly all in halides, and a like calculation of neutral oxygen vacancies was 0.8 eV off; those tests had no larger supercell."}, "notes": ["Charges from +2 to 0 were calculated, in a supercell of 72 atoms whose images lie 9.7 Å apart. There, at one mean-value k-point, away from Γ, VASP relaxed eight defect structures with PBEsol, and then, with r²SCAN, the best at each charge that the defect held. A relaxation stops, often at its first step in the second functional, once it is predicted to gain under 4 meV more in the first or 8 meV in the second, and that gain is counted. One that runs out of steps may have up to 50 meV left. The size correction (after Kumagai and Oba) uses a static permittivity of 9.8.", "Only its likeliest places were calculated, so a lower one may have been missed. Only the nearest neighbours are listed, so longer bonds may be left out.", "The remaining notes are on the crystal's structure and ground state.", "The gap in r²SCAN is typically 20 to 30% too narrow, by our tests."], "caution": "Some of these results are doubtful; see the notes after them.", "values": {"host_band_gap_eV": 2.23, "stable_charges": [2, 1, 0], "further_charges_may_be_stable": true, "transition_levels": [{"charges": "+2/+1", "above_valence_band_eV": 2.06, "below_conduction_band_eV": 0.17, "kind": "shallow donor"}, {"charges": "+1/0", "above_valence_band_eV": 2.19, "below_conduction_band_eV": 0.04, "kind": "shallow donor"}], "formation_energy_with_fermi_level_at_valence_band_top_eV": {"+2": 2.3, "+1": 4.36, "0": 6.55}, "formation_energy_with_fermi_level_in_mid_gap_eV": 4.53, "growth_for_these_energies": {"favours_the_defect": "most", "chemical_potentials_from_elements_at_0_K_eV": {"Mg": -0.01}, "in_equilibrium_with": ["elemental C", "solid Mg₂Si from the Materials Project"]}}, "structure": {"cell": {"a": 4.356}, "sites": [["Si", "4a", 0, 0, 0], ["C", "4c", 0.25, 0.25, 0.25]], "relaxed_in": "r²SCAN", "starting_structure": "a measured one from the Crystallography Open Database"}, "ground_state": {"method": "r²SCAN", "program": "our DFT code", "energy_above_hull_meV_per_atom": 0, "magnetic_order": "none"}, "notes_on_the_results": {"notes": ["Aligned by the mean electrostatic potential, HSE06's valence-band top lies 0.50 eV below r²SCAN's, and its conduction-band bottom 0.01 eV above r²SCAN's, whose gap is 1.72 eV with the supercell's settings. Unless it is said below, a deep level stays put while those edges move, so its depth changes by that edge's shift.", "With r²SCAN, VASP also relaxed the states that are stable or nearly so in a larger supercell, of 144 atoms whose images lie 12.7 Å apart, and corrected them likewise. That changed their energies by −0.10 eV at +2. The results include those changes, while the structures and any other state's energy are the first cell's. Counting from the valence-band top, the first cell alone gave (+2/+1) shallow, about 0.17 eV from the conduction-band bottom by a hydrogen-like model; (+1/0) shallow, about 0.042 eV from the conduction-band bottom by a hydrogen-like model. A still larger cell might move the formation energy by up to as much again, either way.", "The level (+2/+1) is shallow: no deeper state of its electron was found by a search that began in PBEsol, and a hydrogen-like model with a calculated band mass of 0.29 free-electron masses binds it by roughly 0.17 eV. The level (+1/0) is shallow: no deeper state of its electron was found by a search that began in PBEsol, and a hydrogen-like model with a calculated band mass of 0.29 free-electron masses binds it by roughly 0.042 eV.", "At a charge of +2, it has 4 C at 1.94 Å and 6 Si at 2.35 Å.", "From its element at 0 K, whatever else that would form, it costs 0.01 eV less.", "No run was made at a negative charge, since the search stops where PBEsol shows no level of the defect's own for more electrons, so such a state isn't ruled out.", "The functionals r²SCAN, HSE06 and DD-RSH-CAM agree that this defect can turn positive (a donor level), and that it is stable at a charge of +2, +1 and 0. A level counts here however deep it is, and needn't dope the crystal. Further charges may be stable in each. Of the levels that can be compared, (+2/+1) differs most: r²SCAN, HSE06 and DD-RSH-CAM make it shallow by the same hydrogen-like model, and differ by 1% of the gap. These results aren't independent: each hybrid starts from r²SCAN's structures and spins and tries no other charge, and r²SCAN takes HSE06's band edges.", "Across a series of dopants between the atoms in this crystal, r²SCAN, HSE06 and DD-RSH-CAM agree on the trend of the levels that all three give as values. Among 9 dopants, 35 pairs of those levels have the same charges and lie at least 5% of the gap apart in some functional, and all three put 35 of these pairs in the same order. That leaves out any level that one of them doesn't settle, on which they may agree less. On whether a dopant can turn positive, negative, both or neither anywhere in the gap, they agree for 9 of the 9 whose stable charges all three give."]}, "run_times": {"this_property": ["Our DFT code, r²SCAN single point (2 atoms, 432 k-points): 3 s on 4 vCPUs (AMD EPYC).", "Our DFT code, HSE06 single point with band energies (2 atoms, 432 k-points, bands at 1 k-point): 4 s on 16 vCPUs (AMD EPYC).", "Our DFT code, r²SCAN single point with band energies (2 atoms, 10×10×10 k-mesh, bands at 4 k-points): 3 s on 4 vCPUs (AMD EPYC).", "Our DFT code, r²SCAN DFPT Γ-point phonons, permittivity and Born charges with their ground state (2 atoms, 432 k-points, further k-points of its own for the field's response): 5 s on 4 vCPUs (AMD EPYC).", "pydefect, finite-size charge corrections, 7 runs: 2 to 3 s each on 4 vCPUs (AMD EPYC), summing to 18 s.", "Its runs, timed or not, include those on the perfect crystal, and any on an element, but not those behind its hull of competing phases."]}}